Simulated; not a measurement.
{"title": "H(g) + H* → H₂(g), at a surface N adatom on H-covered AlN(0001)-2×2 with N adatoms", "sort": "abstraction by a radical", "process": "epitaxy on AlN from the vapour, or its doping, pretreatment or contamination", "equation": "H(g) + H* → H₂(g)", "surface": "H-covered AlN(0001)-2×2 with N adatoms: the face that ends in Al, with one adatom over a hollow and one rest atom in each 2×2 unit. Each dangling bond bears H. The site is a surface N atom. In the equation, * marks a group on the surface.", "molecules": ["atomic hydrogen"], "series": [{"series": "abstraction by a radical, as the crystal changes (reaction: H(g) + H* → H₂(g); face: (0001)-2×2 with N adatoms; cover of the other sites: H; at a surface N adatom)", "what_changes": "the crystal", "here": "AlN"}, {"series": "abstraction by a radical, as the face changes (reaction: H(g) + H* → H₂(g); crystal: AlN; cover of the other sites: H)", "what_changes": "the face", "here": "(0001)-2×2 with N adatoms, at a surface N adatom"}, {"series": "abstraction by a radical, as the reaction changes (crystal: AlN; face: (0001)-2×2 with N adatoms; cover of the other sites: H; at a surface N adatom)", "what_changes": "the reaction", "here": "H(g) + H* → H₂(g)"}], "method": {"slab": "The slab has 8 atomic layers, and was built at the bulk's r²SCAN+rVV10 lattice constants. Its lowest two layers are held, as is the underside's ending of H on three dangling bonds in four and BF₃ on the fourth. The top's reconstruction and cover were chosen, and weren't tested against others. For this record DFT relaxed all but the 45 held atoms of the slab's 126 (Al₄₈B₃N₅₁H₁₅F₉), in a periodic cell of 10.75 by 10.75 Å at 120° (1.00 nm²) that is 27.5 Å high.", "dft": "Plane-wave PAW DFT in our DFT code, with a cutoff of 570 eV (around which the plane waves fade out), a 2×2 mesh of k-points shifted from Γ by 0.5 and 0.5 of a step, Gaussian smearing of 0.02 eV and a dipole correction. Each gas is one molecule in a box, at the same cutoff. Structures were converged on r²SCAN+rVV10's own forces, to 0.03 eV/Å unless a doubt says otherwise, by our optimiser, in which a learned potential only chooses the next point. Each energy is then a single point with a search for lower electronic states, magnetic ones included. The values in HSE06-D3(BJ), rev-vdW-DF2, RPBE and ωB97M-V are such single points on r²SCAN+rVV10's structures, and not those methods' own minima or saddles. RPBE has no dispersion term, so can put a state that dispersion binds, as it does a large adsorbed molecule, far too high.", "search": "Paths were searched with the potential PET-MAD (PET-MAD-S 1.6, learned from r²SCAN without spin), with D3(BJ) added. From 1 choice of reacting atoms it relaxed 95 poses with the bonds half made, tried to climb from 1 of them to saddles, and drove the bonds from 10 other starts, and found 11 paths, repeats included. One of the lowest paths was then tried in DFT. Each saddle has a negative curvature in DFT, and was followed down on both sides. A lower path, or another reaction altogether, may exist. Any barrier between the gas and the path's start wasn't searched for in DFT.", "zero_point_terms": "They are harmonic, from the vibrations of 6 atoms at and around the reacting bonds, with all the others held. Each is for r²SCAN+rVV10's own states, and needn't suit a method whose value is between others.", "warnings": "The optimiser's points go through the program's interface for dynamics, which can warn of a trajectory's energy whenever the search jumps to an unrelated structure. A real change of electronic state at a given structure shows against its single point, and is then listed as a doubt."}, "known_errors": ["This sort of step missed our check against measurements. Against 3 measured activation energies for an H atom to take hydrogen from silicon or diamond, with zero-point terms added and the lowest of our mechanisms for each, r²SCAN+rVV10 was off by 0.15 eV on average (131% of their mean size), and too low in each. Most of that error is diamond's, as silicon has almost no barrier.", "In 94 random steps of this kind, a second search with two to four times the tries found a path more than 0.1 eV lower, or one with no barrier, in 6, where barriers averaged 1.0 eV. Six slower ones hadn't ended, and neither search can find a mechanism that wasn't among its routes.", "On our structures, mostly of non-metals, VASP's single points repeated 133 of r²SCAN+rVV10's barriers to 0.008 eV on average (1% of their mean size), and 159 reaction energies to 0.012 eV (1%). A finer k-mesh moved such values by under 0.01 eV on average (under 1%), and by 0.17 eV at most.", "Energies are electronic ones, extrapolated to no smearing, with no zero-point, thermal or entropy terms and no spin–orbit coupling. They hold for this slab and coverage, and the slab's size wasn't varied for this case."], "reacting_bonds": {"site_and_mechanism": "the radical bonds to the H atom", "bonds_to_form": ["H127–H125"], "bonds_to_break": ["N119–H125"]}, "outcome": "One saddle was found on the path.", "values": [{"quantity": "barrier", "definition": "The energy of the saddle less that of the path's start.", "eV": {"r²SCAN+rVV10": 0.48, "HSE06-D3(BJ)": 0.66, "rev-vdW-DF2": 0.35, "RPBE": 0.43, "ωB97M-V": null}, "agreement": "The slab's 3 methods with dispersion span 0.31 eV, or 65% of r²SCAN+rVV10's value.", "zero_point_term_to_add_eV": {"r²SCAN+rVV10": -0.02}}, {"quantity": "saddle's energy from the gas", "definition": "The energy of the saddle less that of the reactants apart. It's negative where the saddle lies below the gas's level.", "eV": {"r²SCAN+rVV10": 0.45, "HSE06-D3(BJ)": 0.65, "rev-vdW-DF2": 0.3, "RPBE": 0.46, "ωB97M-V": 0.75}, "agreement": "The slab's 4 methods with dispersion agree on the sign, and span 0.45 eV, or 100% of r²SCAN+rVV10's value. RPBE, without dispersion, has the same sign as r²SCAN+rVV10.", "zero_point_term_to_add_eV": {"r²SCAN+rVV10": -0.02}}, {"quantity": "reverse barrier", "definition": "The energy of the saddle less that of the path's end.", "eV": {"r²SCAN+rVV10": 0.07, "HSE06-D3(BJ)": 0.07, "rev-vdW-DF2": 0.04, "RPBE": 0.13, "ωB97M-V": 0.17}, "agreement": "The slab's 4 methods with dispersion span 0.13 eV.", "zero_point_term_to_add_eV": {"r²SCAN+rVV10": -0.02}}, {"quantity": "largest rise", "definition": "Each method's own largest rise from one state to a later one, between the reactants and the products, among the states that it calculated. In r²SCAN+rVV10 it's from the path's start to the saddle.", "eV": {"r²SCAN+rVV10": 0.48, "HSE06-D3(BJ)": 0.66, "rev-vdW-DF2": 0.37, "RPBE": 0.46, "ωB97M-V": null}, "agreement": "The slab's 3 methods with dispersion span 0.29 eV, or 60% of r²SCAN+rVV10's value.", "zero_point_term_to_add_eV": {"r²SCAN+rVV10": -0.02}}, {"quantity": "adsorption energy", "definition": "The energy of the path's start less that of the reactants apart. It's negative where the gas binds, before it reacts. Only places near the reacting sites were searched.", "eV": {"r²SCAN+rVV10": -0.04, "HSE06-D3(BJ)": -0.01, "rev-vdW-DF2": -0.05, "RPBE": 0.03, "ωB97M-V": null}, "agreement": "The slab's 3 methods with dispersion agree on the sign, and span 0.04 eV.", "zero_point_term_to_add_eV": {"r²SCAN+rVV10": 0.01}}, {"quantity": "reaction energy", "definition": "The energy of the products apart less that of the reactants apart. It's negative where the step releases energy. The surface after was relaxed from this path's end, and may not be in its lowest form.", "eV": {"r²SCAN+rVV10": 0.42, "HSE06-D3(BJ)": 0.65, "rev-vdW-DF2": 0.32, "RPBE": 0.33, "ωB97M-V": 0.63}, "agreement": "The slab's 4 methods with dispersion agree on the sign, and span 0.33 eV, or 79% of r²SCAN+rVV10's value. RPBE, without dispersion, has the same sign as r²SCAN+rVV10.", "zero_point_term_to_add_eV": {"r²SCAN+rVV10": -0.04}}, {"quantity": "reaction energy before anything leaves", "definition": "The energy of the path's end less that of the reactants apart.", "eV": {"r²SCAN+rVV10": 0.38, "HSE06-D3(BJ)": 0.58, "rev-vdW-DF2": 0.27, "RPBE": 0.34, "ωB97M-V": 0.58}, "agreement": "The slab's 4 methods with dispersion agree on the sign, and span 0.31 eV, or 82% of r²SCAN+rVV10's value. RPBE, without dispersion, has the same sign as r²SCAN+rVV10.", "zero_point_term_to_add_eV": {"r²SCAN+rVV10": 0.01}}, {"quantity": "desorption energy of what leaves", "definition": "The energy of the products apart less that of the path's end. It includes the surface's relaxation afterwards, and no barrier to it was searched for.", "eV": {"r²SCAN+rVV10": 0.05, "HSE06-D3(BJ)": 0.07, "rev-vdW-DF2": 0.06, "RPBE": 0.0, "ωB97M-V": 0.05}, "agreement": "The slab's 4 methods with dispersion agree on the sign, and span 0.02 eV.", "zero_point_term_to_add_eV": {"r²SCAN+rVV10": -0.05}}], "rate_constants": {"about": "log₁₀ of rates in s⁻¹ over one saddle at one site, by harmonic transition-state theory. Each takes its method's energies, and r²SCAN+rVV10's quantum vibrations of the atoms that the zero-point terms cover, with those under 50 cm⁻¹ raised to that. The spread is that of the methods with dispersion. It isn't the whole error, since tunnelling, other paths, anharmonic motion and the other atoms' entropy are left out. None is given where a barrier is too low for the theory, or from a molecule that the method binds by under 3kT. They haven't been checked against measurements, and aren't rates of growth or etching.", "tables": [{"of": "From the gas over the saddle. It's for a free site and an ideal gas at 1 Torr, and holds while adsorbed molecules mostly desorb again. None is given where they would mostly fill the site.", "rates": [{"celsius": 1100, "log10_per_second": {"r²SCAN+rVV10": 4.3, "HSE06-D3(BJ)": 3.5, "rev-vdW-DF2": 4.8, "RPBE": 4.2, "ωB97M-V": 3.2}, "spread_in_decades": 1.6}, {"celsius": 1350, "log10_per_second": {"r²SCAN+rVV10": 4.5, "HSE06-D3(BJ)": 3.9, "rev-vdW-DF2": 5.0, "RPBE": 4.5, "ωB97M-V": 3.6}, "spread_in_decades": 1.4}, {"celsius": 1600, "log10_per_second": {"r²SCAN+rVV10": 4.8, "HSE06-D3(BJ)": 4.2, "rev-vdW-DF2": 5.1, "RPBE": 4.7, "ωB97M-V": 3.9}, "spread_in_decades": 1.2}]}]}, "notes": ["ωB97M-V gave no energy for the path's start. Its self-consistent calculation didn't converge."], "states": {"about": "All of these are r²SCAN+rVV10's, unless a key names another method. An atom's number is its place in the cell, and a bonded neighbour is any atom within about 1.3 times the sum of the covalent radii, which at a saddle can be a mere contact. Energies count from the surface before the step, with any arriving gas far away. An imaginary wavenumber is from DFT's curvature along a direction that the optimiser's model gave, so its size is a lower limit. Stiff vibrations are the harmonic ones above 1300 cm⁻¹, of the atoms around the reacting bonds alone. Atoms' moments are Hirshfeld's. A slab's gap and edges are those of the whole thin slab at its k-points, surface states and underside included, so they aren't the material's own. Those points omit Γ, so they can overstate even the slab's gap, and serve only to compare states. Where a molecule has no bound empty level, its LUMO is a state of its box. The dipole is the whole cell's, and is positive where its positive end is on top.", "in_order": [{"state": "the surface before the step", "is": "a minimum", "lengths_Å": {"N119–H125": 1.01}, "stiff_vibrations_per_cm": [3555], "bonded_neighbours_Å": {"N119": "H125 1.01, Al10 1.99, Al7 2.00, Al6 2.00", "H125": "N119 1.01"}, "bader_charges_e": {"N119": -1.99, "H125": 0.37}, "gap_eV": {"r²SCAN+rVV10": 4.36, "HSE06-D3(BJ)": 5.11}, "band_edges_from_the_vacuum_eV": {"r²SCAN+rVV10": {"highest_filled": -6.33, "lowest_empty": -1.97}, "HSE06-D3(BJ)": {"highest_filled": -6.86, "lowest_empty": -1.75}}, "dipole_e_Å": 1.11}, {"state": "the arriving gas", "is": "an atom of H", "bonded_neighbours_Å": {"H127": "none"}, "bader_charges_e": {"H127": 0.0}, "moments_muB": {"molecule": 1.0, "H127": 1.0}}, {"state": "the path's start", "is": "a minimum", "energy_eV": -0.04, "lengths_Å": {"H127–H125": 1.95, "N119–H125": 1.02}, "stiff_vibrations_per_cm": [3465], "bonded_neighbours_Å": {"N119": "H125 1.02, Al10 2.00, Al7 2.00, Al6 2.00", "H125": "N119 1.02", "H127": "none"}, "bader_charges_e": {"N119": -1.99, "H125": 0.36, "H127": 0.0}, "moments_muB": {"cell": 1.0, "H127": 0.91}, "gap_eV": {"r²SCAN+rVV10": 3.54, "HSE06-D3(BJ)": 4.99}, "dipole_e_Å": 1.11}, {"state": "the saddle", "is": "a saddle", "energy_eV": 0.45, "lengths_Å": {"H127–H125": 0.81, "N119–H125": 1.51}, "angles_deg": {"N119–H125–H127": 180}, "imaginary_wavenumber_per_cm": 573, "stiff_vibrations_per_cm": [2991], "bonded_neighbours_Å": {"N119": "Al10 1.99, Al6 1.99, Al7 1.99", "H125": "H127 0.81", "H127": "H125 0.81"}, "bader_charges_e": {"N119": -1.75, "H125": 0.14, "H127": -0.07}, "moments_muB": {"cell": 1.0, "N119": 0.58, "H127": 0.21}, "gap_eV": {"r²SCAN+rVV10": 2.24, "HSE06-D3(BJ)": 3.2}, "dipole_e_Å": 0.96}, {"state": "the path's end", "is": "a minimum", "energy_eV": 0.38, "lengths_Å": {"H127–H125": 0.74, "N119–H125": 2.43}, "stiff_vibrations_per_cm": [4359], "bonded_neighbours_Å": {"N119": "Al10 1.98, Al7 1.99, Al6 1.99", "H125": "H127 0.74", "H127": "H125 0.74"}, "bader_charges_e": {"N119": -1.69, "H125": 0.02, "H127": -0.02}, "moments_muB": {"cell": 1.0, "N119": 0.76}, "gap_eV": {"r²SCAN+rVV10": 2.16, "HSE06-D3(BJ)": 3.15}, "dipole_e_Å": 0.92}, {"state": "the surface after the step", "is": "a minimum", "bonded_neighbours_Å": {"N119": "Al10 1.98, Al7 1.98, Al6 1.98"}, "bader_charges_e": {"N119": -1.69}, "moments_muB": {"cell": 1.0, "N119": 0.78}, "gap_eV": {"r²SCAN+rVV10": 2.18, "HSE06-D3(BJ)": 3.17}, "band_edges_from_the_vacuum_eV": {"r²SCAN+rVV10": {"highest_filled": -6.32, "lowest_empty": -4.14}, "HSE06-D3(BJ)": {"highest_filled": -6.85, "lowest_empty": -3.68}}, "dipole_e_Å": 0.94}, {"state": "the leaving gas", "is": "a molecule of H₂", "lengths_Å": {"H127–H125": 0.74}, "stiff_vibrations_per_cm": [4430], "bonded_neighbours_Å": {"H125": "H127 0.74", "H127": "H125 0.74"}, "bader_charges_e": {"H125": 0.0, "H127": 0.0}, "homo_lumo_gap_eV": {"r²SCAN+rVV10": 10.91, "HSE06-D3(BJ)": 11.49}}]}, "structures": {"about": "Positions in Å of the reacting groups and the atoms that hold them, with the vacuum along +z. The slab is periodic in its plane, so two bonded atoms may be printed a cell apart. The minima and saddles are r²SCAN+rVV10's.", "the path's start": "Al6 3.49 3.27 16.15; Al7 1.08 4.66 16.15; Al10 3.49 6.05 16.15; N119 2.69 4.66 17.33; H125 2.69 4.66 18.35; H127 3.04 4.87 20.26", "the saddle": "Al6 3.50 3.25 16.15; Al7 1.06 4.66 16.15; Al10 3.50 6.07 16.15; N119 2.69 4.66 17.29; H125 2.69 4.66 18.80; H127 2.69 4.66 19.61", "the path's end": "Al6 3.51 3.24 16.15; Al7 1.06 4.66 16.15; Al10 3.51 6.07 16.15; N119 2.69 4.66 17.28; H125 2.67 4.59 19.70; H127 2.67 4.59 20.45"}, "run_times": ["relaxations with the learned potential PET-MAD and D3(BJ) (126 atoms): 55 s on 8 vCPUs (AMD EPYC).", "search for the step's paths with the learned potential PET-MAD and D3(BJ) (127 atoms): 355 s on 16 vCPUs (AMD EPYC).", "r²SCAN+rVV10 relaxation in our DFT code, with the learned potential PET-MAD choosing the steps, 4 runs (125 to 127 atoms): 48 to 1,064 s each on 16 vCPUs (AMD EPYC, AMD EPYC 9755, Intel Xeon).", "r²SCAN+rVV10 single point in our DFT code, with a search for lower electronic states, 7 runs (125 to 127 atoms): 203 to 553 s each on 16 vCPUs (AMD EPYC, AMD EPYC 9755, Intel Xeon).", "r²SCAN+rVV10 relaxation of a molecule in our DFT code, with the learned potential PET-MAD choosing the steps, 2 runs (1 to 2 atoms): 26 to 53 s each on 8 vCPUs (AMD EPYC, AMD EPYC 9755).", "r²SCAN+rVV10 single point of a molecule in our DFT code, with a search for lower electronic states, 2 runs (1 to 2 atoms): 44 to 46 s each on 8 vCPUs (AMD EPYC, AMD EPYC 9755).", "r²SCAN+rVV10 search for saddles and their ends in our DFT code, with the learned potential PET-MAD choosing the steps (127 atoms): 1,159 s on 16 vCPUs (Intel Xeon).", "rev-vdW-DF2 single point of a molecule in our DFT code, with a search for lower electronic states, 2 runs (1 to 2 atoms): 16 to 23 s each on 8 vCPUs (AMD EPYC, AMD EPYC 9755).", "RPBE single point of a molecule in our DFT code, with a search for lower electronic states, 2 runs (1 to 2 atoms): 6 to 16 s each on 8 vCPUs (AMD EPYC, AMD EPYC 9755).", "HSE06-D3(BJ) single point of a molecule in our DFT code, with a search for lower electronic states, 2 runs (1 to 2 atoms): 11 to 15 s each on 8 vCPUs (AMD EPYC, AMD EPYC 9755).", "ωB97M-V single point of a molecule in our DFT code, with a search for lower electronic states, 2 runs (1 to 2 atoms): 34 to 58 s each on 8 vCPUs (AMD EPYC, AMD EPYC 9755).", "rev-vdW-DF2 single point in our DFT code, with a search for lower electronic states (126 atoms): 93 s on 16 vCPUs (AMD EPYC).", "RPBE single point in our DFT code, with a search for lower electronic states (126 atoms): 48 s on 16 vCPUs (AMD EPYC).", "HSE06-D3(BJ) single point in our DFT code, with a search for lower electronic states (126 atoms): 700 s on 16 vCPUs (Intel Xeon).", "ωB97M-V single point in our DFT code, with a search for lower electronic states (126 atoms): 2,924 s on 16 vCPUs (Intel Xeon).", "rev-vdW-DF2 single points on 4 structures in our DFT code, with a search for lower electronic states (127 atoms): 672 s on 16 vCPUs (Intel Xeon).", "RPBE single points on 4 structures in our DFT code, with a search for lower electronic states (127 atoms): 676 s on 16 vCPUs (AMD EPYC 9755).", "HSE06-D3(BJ) single points on 4 structures in our DFT code, with a search for lower electronic states (127 atoms): 2,235 s on 16 vCPUs (Intel Xeon).", "a run of our DFT code that needed more memory (127 atoms): 30,819 s on 16 vCPUs (AMD EPYC).", "ωB97M-V single points on 4 structures in our DFT code, with a search for lower electronic states (127 atoms): 3,784 s on one H100.", "r²SCAN+rVV10 force constants by finite differences in our DFT code, 5 runs (125 to 127 atoms): 1,033 to 3,809 s each on 16 vCPUs (Intel Xeon).", "r²SCAN+rVV10 force constants by finite differences in our DFT code, 2 runs (1 to 2 atoms): 40 to 47 s each on 8 vCPUs (AMD EPYC, AMD EPYC 9755)."]}